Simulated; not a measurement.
{"formula": "Pu3I7Cl", "space_group": "P3m1", "property": "electric field gradients and quadrupole couplings", "method": {"name": "r²SCAN+rVV10", "program": "dft", "known_error": "In our tests on 74 crystals, none a known magnet or with a U, 83 quadrupole couplings lay typically 10% from the measured ones, but small ones can be far off, and in four salts with nearly degenerate d orbitals Fe's Mössbauer splittings were mostly 1.6 to 3 times too large."}, "notes": ["The gradients are for atoms at rest. Vzz is the tensor's principal value of largest size. A coupling is the size of eQVzz/h, for the isotope's tabulated quadrupole moment Q (Stone, IAEA, INDC(NDS)-0833, 2021). A site's number counts its element's sites in the structure's order.", "Spin–orbit coupling is left out, which can move the gradients at and beside Pu and I. In our tests it moved some heavy elements' by next to nothing, and Bi's in Bi₂Se₃ by over half.", "The remaining notes are on the crystal's structure and ground state.", "A partly filled 5f shell has several states in r²SCAN, and a calculation can end in one that is up to 0.1 eV per atom above the lowest, with another gap and another ranking of the magnetic orders. In our tests, r²SCAN's volumes for metals with moments on plutonium ran from 6% too small to 10% too large. In our tests, r²SCAN put plutonium's dihalides, Pu₂Cl₅ and Pu₂Br₅ 50 to 150 meV per atom below mixtures of the metal and the trihalide. That is doubtful, since a study of the phase diagram of Pu and PuCl₃ found no lower chloride (Los Alamos report LADC-5728).", "The ground state's moments on plutonium are the spins alone, without the orbital moments that spin–orbit coupling brings. The real moments on plutonium, and their order, may be quite different, and in many such metals they vanish.", "Without a U, r²SCAN+rVV10 can turn an insulating oxide or halide with moments into a metal.", "r²SCAN+rVV10 can give a metal moments that are too large, or that the real one lacks, and can choose the wrong order."], "caution": "Some of these results are doubtful; see the notes after them.", "structure": {"cell": {"a": 8.882, "c": 6.834}, "sites": [["Pu", "3d", 0.1701, 0.8299, 0], ["I", "1a", 0, 0, 0.2658], ["I", "3d", 0.4992, 0.5008, 0.2651], ["I", "3d", 0.8317, 0.1683, 0.7491], ["Cl", "1b", "1/3", "2/3", 0.8048]], "relaxed_in": "r²SCAN+rVV10", "starting_structure": "a calculated one from the Alexandria database"}, "values": {"sites": {"Pu": {"Vzz_1e21_V_per_m2": null}, "I1": {"Vzz_1e21_V_per_m2": -2.48, "asymmetry": 0.7, "isotope": "127I", "quadrupole_coupling_size_MHz": 41.3, "highest_NQR_line_MHz": 11.5}, "I2": {"Vzz_1e21_V_per_m2": -17.3, "asymmetry": 0.02, "isotope": "127I", "quadrupole_coupling_size_MHz": 288, "highest_NQR_line_MHz": 86.5}, "I3": {"Vzz_1e21_V_per_m2": -17.2, "asymmetry": 0.26, "isotope": "127I", "quadrupole_coupling_size_MHz": 286, "highest_NQR_line_MHz": 84.8}, "Cl": {"Vzz_1e21_V_per_m2": -2.3, "asymmetry": 0.29, "Vzz_axis": "along c", "isotope": "35Cl", "quadrupole_coupling_size_MHz": 4.54, "highest_NQR_line_MHz": 2.3}}}, "ground_state": {"method": "r²SCAN+rVV10", "program": "dft", "energy_above_hull_meV_per_atom": 36, "magnetic_order": "ferromagnetic", "kind_of_order_is_decided_in_this_method": false}, "notes_on_the_results": {"notes": ["In 10²¹ V/m², Vzz comes out as +13.2 (asymmetry 0.81) at Pu. That isn't given as a value, since the f shell may be partly filled, and this calculation can't be relied on for which of its orbitals are filled.", "By Löwdin's projections, Cl's p orbital along the axis of Vzz holds 1.80 electrons, and the two across it 1.76 each on average. These counts move charge from anions to cations, so they compare only between sites with like neighbours, and to about 0.03 electron. In our tests an imbalance of under 0.2 electron followed the gradient poorly.", "At I1, I2 and I3, a coarser mesh of k-points may change the gradient by up to a quarter, or by 0.04 × 10²¹ V/m² where it is small.", "The gradients are those of the magnetic state, whose order, uneven filling of the orbitals or slight distortion can give a site a gradient or an asymmetry that the structure's symmetry forbids. Where it makes a site's atoms differ, the largest is given. Vzz runs from +7.3 to +13.2 at Pu, from −17.3 to −14.0 at I2 and from −17.2 to −14.2 at I3. An NQR line leaves out the hyperfine field of that order, which would split it.", "Where the asymmetry is near 1, Vzz's sign and axis say little.", "The remaining notes are on the crystal's structure and ground state.", "The magnetic order is undecided, since an order that lay near or below parallel spins in rougher runs has no final run on this structure.", "A distortion to a lower symmetry strains the crystal by up to 0.3% and shifts atoms by up to 0.03 Å, which is averaged out in the structure that is given.", "The ground state's Fermi level lies less than 0.1 eV above a gap of about 0.5 eV, with 1 electron between them for every 11 atoms. DFT can miss strong correlation in the 5f bands of plutonium, so the real states at the Fermi level may be quite different."]}, "run_times": {"this_property": ["r²SCAN+rVV10 single point with electric field gradients, 2 runs (22 atoms, spin-polarised): 34 min (96 k-points) and 90 min (210 k-points) on 32 vCPUs (Intel Xeon).", "r²SCAN+rVV10 single point, with its SCF unconverged (22 atoms, 126 k-points, spin-polarised): 77 min on 16 vCPUs (Intel Xeon).", "r²SCAN+rVV10 single point (22 atoms, 126 k-points, spin-polarised): 1.7 h on 32 vCPUs (Intel Xeon).", "Together these used 142 vCPU-hours."]}}